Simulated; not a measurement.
{"subject": "A step of wet etching: the Si–N bond of Si(NH₂)₃–N(CH₃)SiH₃, attacked in water by H₃PO₄, with 3 further water molecules", "context": "The cluster is a free molecule that stands for one site of SiCN, with no lattice to hold it. The etchant is met in hot phosphoric acid. Clusters and etchants are crossed systematically, so this needn't be a workable etch, and one step's rate isn't a film's etch rate.", "cluster_smiles": "C[N:2]([SiH3])[Si:1](N)(N)N", "etchant_smiles": "[OH:3]P(O)(O)=O", "numbered_atoms": "1 is the centre, 2 leaves it, and 3 or an atom like it attacks. Protons on N, O, S and halogens are free to move, so the names are of the starting forms.", "total_charge": 0, "method": {"search": "A learned potential (OrbMol-v2), with a correction for the solvent that we fitted to DFT, searched at random for the complexes, intermediates and saddles, with protons passing directly or by way of the other molecules. It kept only paths on which the named etchant breaks the named bond, though a water may bind the centre too, and which leave the cluster's other bonds whole. So an attack by another of the molecules, on another bond or on a capping group may be faster. Most of that search ran on a quicker network that we taught to copy the potential, which then refined the lowest. All structures are closed shells, so no path by way of radicals, or of the solid's own electrons and holes, was searched.", "structures_and_vibrations": "B3LYP-D4 in PySCF, in a C-PCM continuum of water with SMD's radii (but at least 2 Å for metals), then converged the lowest candidates, followed each saddle downhill to both its ends by relaxations in short steps, and gave the vibrations, by differences of its forces. Its basis is def2-SVP on H to F, and def2-TZVP on heavier atoms without the main groups' f functions, with diffuse functions on N, chalcogens and halogens. Every structure, vibration and energy here is from DFT or beyond. ", "energies": "Final energies are single points by PySCF, in the def2-TZVPD basis with density fitting, in SMD's continuum of water at 25 °C, with SMD18's radii for Br and I and at least 2 Å for each metal. Elements past Kr have def2's scalar-relativistic core potentials, and there is no other relativity, no spin–orbit coupling and no counterpoise correction. The second continuum is C-PCM, with 1.2 times the van der Waals radii (1.32 Å for H, and at least 2.4 Å for metals) and no surface tensions. The values in a vacuum are on the same structures. There most ions with two or more negative charges don't bind their last electrons, which only the basis holds in. CCSD(T) is a composite estimate of its basis limit in a vacuum, with ωB97M-V's solvation energy added: Hartree–Fock in quadruple zeta, MP2's correlation extrapolated from triple and quadruple zeta (both by PySCF), and Psi4's DLPNO-CCSD(T) less its local MP2 in triple zeta, with its normal cut-offs, but for a tight one on pairs and looser ones on triples. The bases are jun-cc-pV(n+d)Z for H, B to F and Al to Cl, cc-pwCVnZ for the d block, and aug-cc-pwCVnZ less its highest diffuse shell for the heavier p block, with core potentials from Cu on. The d block's outer cores and the heavier p block's d shells are correlated, and other cores are frozen. On 14 small reactions of ours, the local approximation was 0.014 eV (0.6% of their mean size) from canonical CCSD(T) on average, and at most 0.04 eV (3%), and bound every complex a little too weakly.", "charges_and_bond_orders": "Charges, Wiberg's bond orders (both in intrinsic atomic orbitals) and frontier levels are ωB97M-V's in SMD. Atoms are numbered by their lines in that point's own structure, and angles are in degrees.", "free_energies": "A free energy adds to each method's energy the zero-point and thermal terms of a rigid rotor and harmonic oscillator, with Grimme's free-rotor entropy for soft modes, at 1 mol/L. Each state is the lowest arrangement that was found for it, with no symmetry number or entropy of conformers, so values are for one bond. Changes of conformer and of hydrogen bonds, the moves of protons away from an intermediate's centre or within the reactants' and products' complexes, and a metal's uptake of water are all taken to be fast.", "barriers_and_rates": "The barrier is the largest rise in free energy along the path, from the separate reactants, their complex, or any intermediate that is reached before that rise's top. B3LYP-D4, with estimated thermal terms, judges which minima off the path are so reached. But where such a minimum seemed deep enough to raise the barrier, and its way in lay within about 30 kJ/mol of that top, ωB97M-V at 25 °C settles it for all methods. Every method's barrier is along the path that is lowest by ωB97M-V, which needn't be its own lowest. Rates are Eyring's, with no tunnelling or recrossing. The continuum is that of pure water at 25 °C at every temperature, which is a rough stand-in for a hot or concentrated bath, and its own entropy is counted in the energy. Bringing molecules together costs a gas's entropy here, so a barrier from the separate reactants probably grows too fast with temperature, by roughly 15 kJ/mol in 100 K, and these rates give no reliable activation energy."}, "known_errors": "These calculations missed their check against measurements, in every method. On 31 measured rates of molecules in water, ωB97M-V's barriers are 13 kJ/mol (17%) off on average, which is over a hundredfold in rate. It orders 49 of 53 clearly different pairs of molecules' rates rightly, but its differences are about as far off as the measured ones are large. Against 19 etch rates of Si, Ge and their compounds, each taken as one site's barrier, it's 27 kJ/mol (30%) off, and orders only 16 of 21 clear pairs rightly, so it doesn't predict selectivities. Its 22 activation energies are 30 kJ/mol (51%) too low on average. No molecule tested an oxidation, fluoride's attack on Si, or any bond of Si or Ge but Si–O, and nothing tested HfO₂, ZrO₂, a low-k film or any III–V compound but AlN. For Si–N bonds, ωB97M-V's barriers are 38 kJ/mol (40%) too low on average against six etch rates of silicon nitride, and they wrongly make it faster than silica in dilute HF. In our own tests, three new searches in place of the one, with an earlier and less thorough way of following them up, moved 102 barriers by 4 kJ/mol (6%) on average, 13 of them by over 10, and by at most 26. Converging and vibrating the structures again in a triple-zeta basis on every atom moved 21 smaller cases' barriers by 1.2 kJ/mol (1.4%) on average, and by at most 4. The forces leave out the grid's response. Adding it, on a finer grid, moved 34 structures' free energies by 0.3 kJ/mol on average (0.4% of a typical barrier), and by at most 3.", "separate_reactants": {"about": "The zero of every level is the cluster alone at 1 mol/L, and the etchant together with its waters at 1 mol/L, each in the continuum.", "cluster": {"centre": "Si4", "centre's_charge": 1.73, "centre's_neighbours": [{"atoms": "Si4–N2", "group": "N(C)(Si), which leaves", "length_ang": 1.738, "bond_order": 0.72, "charge": -1.03, "hydrogen_bonds_accepted": 0}, {"atoms": "Si4–N5", "group": "NH₂", "length_ang": 1.719, "bond_order": 0.81, "charge": -1.05, "hydrogen_bonds_accepted": 0, "angle_from_the_leaving_atom": 106}, {"atoms": "Si4–N6", "group": "NH₂", "length_ang": 1.72, "bond_order": 0.81, "charge": -1.06, "hydrogen_bonds_accepted": 0, "angle_from_the_leaving_atom": 119}, {"atoms": "Si4–N7", "group": "NH₂", "length_ang": 1.724, "bond_order": 0.79, "charge": -1.05, "hydrogen_bonds_accepted": 0, "angle_from_the_leaving_atom": 103}], "highest_filled_eV": -8.872, "lowest_empty_eV": 0.859}, "etchant_with_its_waters": {"molecules": "H₃PO₄ + 3 H₂O", "highest_filled_eV": -11.023, "imaginary_modes_counted_as_real_per_cm": ["14i"]}}, "mechanism": "associative: the centre takes a new group, and the bond breaks afterwards", "lowest_path_found": [{"point": "the reactants' complex", "molecules": "Si₂CH₁₃N₄⁺ + H₂PO₄⁻ + 3 H₂O", "free_energy_at_25_C_kJ_per_mol": {"ωB97M-V": -13.4, "PBE0-D3(BJ)": -24.7, "r²SCAN-D4": -23.6, "LC-ωPBE-D3(BJ)": -18.5, "ωB97M-V in C-PCM": -4.7}, "energy_without_thermal_terms_by_ωB97M-V_kJ_per_mol": -86.7, "centre": "Si4", "centre's_charge": 1.76, "centre's_neighbours": [{"atoms": "Si4–N2", "group": "N(C)(Si), which leaves", "length_ang": 1.704, "bond_order": 0.81, "charge": -1.02, "hydrogen_bonds_accepted": 0}, {"atoms": "Si4–N5", "group": "NH₃", "length_ang": 1.844, "bond_order": 0.55, "charge": -0.8, "hydrogen_bonds_accepted": 0, "angle_from_the_leaving_atom": 105}, {"atoms": "Si4–N6", "group": "NH₂", "length_ang": 1.682, "bond_order": 0.92, "charge": -1.03, "hydrogen_bonds_accepted": 0, "angle_from_the_leaving_atom": 113}, {"atoms": "Si4–N7", "group": "NH₂", "length_ang": 1.725, "bond_order": 0.79, "charge": -1.0, "hydrogen_bonds_accepted": 1, "angle_from_the_leaving_atom": 118}]}, {"point": "saddle 1", "what": "Between the two ends of its descents, Si4–O11 forms and H28 moves from O8 to N5.", "unstable_mode_per_cm": "81i", "that_mode_mostly_changes": ["Si4–O11"], "free_energy_at_25_C_kJ_per_mol": {"ωB97M-V": 8.4, "PBE0-D3(BJ)": 4.4, "r²SCAN-D4": 3.4, "LC-ωPBE-D3(BJ)": 1.4, "ωB97M-V in C-PCM": 22.2}, "energy_without_thermal_terms_by_ωB97M-V_kJ_per_mol": -62.8, "centre": "Si4", "centre's_charge": 1.74, "centre's_neighbours": [{"atoms": "Si4–N2", "group": "N(C)(Si), which leaves", "length_ang": 1.701, "bond_order": 0.81, "charge": -1.02, "hydrogen_bonds_accepted": 0}, {"atoms": "Si4–N5", "group": "NH₂", "length_ang": 1.736, "bond_order": 0.76, "charge": -0.99, "hydrogen_bonds_accepted": 1, "angle_from_the_leaving_atom": 114}, {"atoms": "Si4–N6", "group": "NH₃", "length_ang": 1.906, "bond_order": 0.51, "charge": -0.77, "hydrogen_bonds_accepted": 0, "angle_from_the_leaving_atom": 100}, {"atoms": "Si4–N7", "group": "NH₂", "length_ang": 1.709, "bond_order": 0.86, "charge": -0.99, "hydrogen_bonds_accepted": 1, "angle_from_the_leaving_atom": 125}, {"atoms": "Si4–O11", "group": "O(P)", "length_ang": 2.505, "bond_order": 0.14, "charge": -1.01, "hydrogen_bonds_accepted": 1, "angle_from_the_leaving_atom": 82}], "other_changing_bonds": [{"atoms": "O8–H28", "length_ang": 1.021, "bond_order": 0.67}], "other_imaginary_modes_counted_as_real_per_cm": ["9i"]}, {"point": "intermediate 1", "what": "an adduct", "molecules": "Si₂CH₁₅PN₄O₄ + 3 H₂O", "free_energy_at_25_C_kJ_per_mol": {"ωB97M-V": -66.7, "PBE0-D3(BJ)": -74.4, "r²SCAN-D4": -75.3, "LC-ωPBE-D3(BJ)": -76.1, "ωB97M-V in C-PCM": -54.6}, "energy_without_thermal_terms_by_ωB97M-V_kJ_per_mol": -157.8, "centre": "Si4", "centre's_charge": 1.74, "centre's_neighbours": [{"atoms": "Si4–N2", "group": "N(C)(Si), which leaves", "length_ang": 1.734, "bond_order": 0.73, "charge": -1.02, "hydrogen_bonds_accepted": 0}, {"atoms": "Si4–N5", "group": "NH₂", "length_ang": 1.734, "bond_order": 0.8, "charge": -0.99, "hydrogen_bonds_accepted": 1, "angle_from_the_leaving_atom": 124}, {"atoms": "Si4–N6", "group": "NH₃", "length_ang": 1.971, "bond_order": 0.45, "charge": -0.76, "hydrogen_bonds_accepted": 0, "angle_from_the_leaving_atom": 93}, {"atoms": "Si4–N7", "group": "NH₃", "length_ang": 1.973, "bond_order": 0.44, "charge": -0.76, "hydrogen_bonds_accepted": 0, "angle_from_the_leaving_atom": 94}, {"atoms": "Si4–O11", "group": "O(P)", "length_ang": 1.666, "bond_order": 0.67, "charge": -0.98, "hydrogen_bonds_accepted": 0, "angle_from_the_leaving_atom": 113}]}, {"point": "saddle 2", "what": "Between the two ends of its descents, H33 moves from O8 to O14 and H34 moves from O14 to N2.", "unstable_mode_per_cm": "1070i", "that_mode_mostly_changes": ["N2–H34", "O14–H34"], "free_energy_at_25_C_kJ_per_mol": {"ωB97M-V": -16.4, "PBE0-D3(BJ)": -32.0, "r²SCAN-D4": -40.2, "LC-ωPBE-D3(BJ)": -33.3, "ωB97M-V in C-PCM": 7.1}, "energy_without_thermal_terms_by_ωB97M-V_kJ_per_mol": -98.0, "centre": "Si4", "centre's_charge": 1.72, "centre's_neighbours": [{"atoms": "Si4–N2", "group": "N(C)(Si), which leaves", "length_ang": 1.817, "bond_order": 0.61, "charge": -0.93, "hydrogen_bonds_accepted": 1}, {"atoms": "Si4–N5", "group": "NH₂", "length_ang": 1.705, "bond_order": 0.87, "charge": -1.02, "hydrogen_bonds_accepted": 0, "angle_from_the_leaving_atom": 118}, {"atoms": "Si4–N6", "group": "NH₃", "length_ang": 1.964, "bond_order": 0.46, "charge": -0.76, "hydrogen_bonds_accepted": 0, "angle_from_the_leaving_atom": 92}, {"atoms": "Si4–N7", "group": "NH₃", "length_ang": 1.953, "bond_order": 0.47, "charge": -0.76, "hydrogen_bonds_accepted": 0, "angle_from_the_leaving_atom": 95}, {"atoms": "Si4–O12", "group": "O(P)", "length_ang": 1.649, "bond_order": 0.7, "charge": -0.99, "hydrogen_bonds_accepted": 0, "angle_from_the_leaving_atom": 113}], "other_changing_bonds": [{"atoms": "N2–H34", "length_ang": 1.337, "bond_order": 0.38}, {"atoms": "O8–H33", "length_ang": 1.347, "bond_order": 0.3}, {"atoms": "O14–H33", "length_ang": 1.098, "bond_order": 0.54}, {"atoms": "O14–H34", "length_ang": 1.187, "bond_order": 0.46}]}, {"point": "intermediate 2", "what": "an adduct", "molecules": "Si₂CH₁₅PN₄O₄ + 3 H₂O", "free_energy_at_25_C_kJ_per_mol": {"ωB97M-V": -34.6, "PBE0-D3(BJ)": -41.5, "r²SCAN-D4": -46.2, "LC-ωPBE-D3(BJ)": -46.8, "ωB97M-V in C-PCM": -9.9}, "energy_without_thermal_terms_by_ωB97M-V_kJ_per_mol": -135.1, "centre": "Si4", "centre's_charge": 1.74, "centre's_neighbours": [{"atoms": "Si4–N2", "group": "NH(C)(Si), which leaves", "length_ang": 1.973, "bond_order": 0.46, "charge": -0.78, "hydrogen_bonds_accepted": 0}, {"atoms": "Si4–N5", "group": "NH₂", "length_ang": 1.689, "bond_order": 0.91, "charge": -1.01, "hydrogen_bonds_accepted": 0, "angle_from_the_leaving_atom": 94}, {"atoms": "Si4–N6", "group": "NH₃", "length_ang": 1.864, "bond_order": 0.55, "charge": -0.78, "hydrogen_bonds_accepted": 0, "angle_from_the_leaving_atom": 90}, {"atoms": "Si4–N7", "group": "NH₃", "length_ang": 1.926, "bond_order": 0.49, "charge": -0.77, "hydrogen_bonds_accepted": 0, "angle_from_the_leaving_atom": 174}, {"atoms": "Si4–O12", "group": "O(P)", "length_ang": 1.643, "bond_order": 0.7, "charge": -0.99, "hydrogen_bonds_accepted": 0, "angle_from_the_leaving_atom": 85}]}, {"point": "saddle 3", "what": "Between the two ends of its descents, H29 moves from O15 to O10 and H35 moves from N6 to O15.", "unstable_mode_per_cm": "963i", "that_mode_mostly_changes": ["N6–H35", "O15–H35", "O10–H29"], "free_energy_at_25_C_kJ_per_mol": {"ωB97M-V": -24.4, "PBE0-D3(BJ)": -39.0, "r²SCAN-D4": -46.3, "LC-ωPBE-D3(BJ)": -41.8, "ωB97M-V in C-PCM": 0.1}, "energy_without_thermal_terms_by_ωB97M-V_kJ_per_mol": -106.9, "centre": "Si4", "centre's_charge": 1.73, "centre's_neighbours": [{"atoms": "Si4–N2", "group": "NH(C)(Si), which leaves", "length_ang": 1.983, "bond_order": 0.45, "charge": -0.79, "hydrogen_bonds_accepted": 0}, {"atoms": "Si4–N5", "group": "NH₂", "length_ang": 1.699, "bond_order": 0.88, "charge": -1.02, "hydrogen_bonds_accepted": 0, "angle_from_the_leaving_atom": 92}, {"atoms": "Si4–N6", "group": "NH₂", "length_ang": 1.795, "bond_order": 0.66, "charge": -0.91, "hydrogen_bonds_accepted": 1, "angle_from_the_leaving_atom": 92}, {"atoms": "Si4–N7", "group": "NH₃", "length_ang": 1.948, "bond_order": 0.47, "charge": -0.77, "hydrogen_bonds_accepted": 0, "angle_from_the_leaving_atom": 175}, {"atoms": "Si4–O12", "group": "O(P)", "length_ang": 1.659, "bond_order": 0.66, "charge": -0.99, "hydrogen_bonds_accepted": 0, "angle_from_the_leaving_atom": 85}], "other_changing_bonds": [{"atoms": "N6–H35", "length_ang": 1.361, "bond_order": 0.37}, {"atoms": "O10–H29", "length_ang": 1.321, "bond_order": 0.33}, {"atoms": "O15–H29", "length_ang": 1.117, "bond_order": 0.52}, {"atoms": "O15–H35", "length_ang": 1.165, "bond_order": 0.48}]}, {"point": "intermediate 3", "what": "an adduct", "molecules": "Si₂CH₁₅PN₄O₄ + 3 H₂O", "free_energy_at_25_C_kJ_per_mol": {"ωB97M-V": -54.9, "PBE0-D3(BJ)": -58.2, "r²SCAN-D4": -61.3, "LC-ωPBE-D3(BJ)": -63.2, "ωB97M-V in C-PCM": -43.1}, "energy_without_thermal_terms_by_ωB97M-V_kJ_per_mol": -147.4, "centre": "Si4", "centre's_charge": 1.72, "centre's_neighbours": [{"atoms": "Si4–N2", "group": "NH(C)(Si), which leaves", "length_ang": 2.005, "bond_order": 0.43, "charge": -0.78, "hydrogen_bonds_accepted": 0}, {"atoms": "Si4–N5", "group": "NH₂", "length_ang": 1.705, "bond_order": 0.85, "charge": -1.03, "hydrogen_bonds_accepted": 0, "angle_from_the_leaving_atom": 92}, {"atoms": "Si4–N6", "group": "NH₂", "length_ang": 1.743, "bond_order": 0.77, "charge": -1.0, "hydrogen_bonds_accepted": 1, "angle_from_the_leaving_atom": 91}, {"atoms": "Si4–N7", "group": "NH₃", "length_ang": 1.95, "bond_order": 0.47, "charge": -0.77, "hydrogen_bonds_accepted": 0, "angle_from_the_leaving_atom": 175}, {"atoms": "Si4–O12", "group": "O(P)", "length_ang": 1.681, "bond_order": 0.62, "charge": -0.98, "hydrogen_bonds_accepted": 0, "angle_from_the_leaving_atom": 85}]}, {"point": "saddle 4", "what": "Between the two ends of its descents, Si4–N2 breaks.", "unstable_mode_per_cm": "54i", "that_mode_mostly_changes": ["N2–Si4"], "free_energy_at_25_C_kJ_per_mol": {"ωB97M-V": -33.8, "PBE0-D3(BJ)": -38.8, "r²SCAN-D4": -41.8, "LC-ωPBE-D3(BJ)": -36.7, "ωB97M-V in C-PCM": -24.6}, "energy_without_thermal_terms_by_ωB97M-V_kJ_per_mol": -110.6, "centre": "Si4", "centre's_charge": 1.81, "centre's_neighbours": [{"atoms": "Si4–N2", "group": "NH(C)(Si), which leaves", "length_ang": 2.985, "bond_order": 0.07, "charge": -0.85, "hydrogen_bonds_accepted": 0}, {"atoms": "Si4–N5", "group": "NH₂", "length_ang": 1.687, "bond_order": 0.88, "charge": -1.04, "hydrogen_bonds_accepted": 0, "angle_from_the_leaving_atom": 83}, {"atoms": "Si4–N6", "group": "NH₂", "length_ang": 1.707, "bond_order": 0.83, "charge": -1.01, "hydrogen_bonds_accepted": 1, "angle_from_the_leaving_atom": 77}, {"atoms": "Si4–N7", "group": "NH₃", "length_ang": 1.846, "bond_order": 0.56, "charge": -0.79, "hydrogen_bonds_accepted": 0, "angle_from_the_leaving_atom": 174}, {"atoms": "Si4–O12", "group": "O(P)", "length_ang": 1.634, "bond_order": 0.71, "charge": -0.98, "hydrogen_bonds_accepted": 0, "angle_from_the_leaving_atom": 76}]}, {"point": "the products' complex", "molecules": "SiH₇PN₃O₄⁻ + SiCH₈N⁺ + 3 H₂O", "free_energy_at_25_C_kJ_per_mol": {"ωB97M-V": -54.7, "PBE0-D3(BJ)": -66.5, "r²SCAN-D4": -67.5, "LC-ωPBE-D3(BJ)": -60.5, "ωB97M-V in C-PCM": -48.2}, "energy_without_thermal_terms_by_ωB97M-V_kJ_per_mol": -129.2, "centre": "Si4", "centre's_charge": 1.8, "centre's_neighbours": [{"atoms": "Si4–N2", "group": "NH₂(C)(Si), which leaves", "length_ang": 3.681, "bond_order": 0, "charge": -0.66, "hydrogen_bonds_accepted": 0}, {"atoms": "Si4–N5", "group": "NH₂", "length_ang": 1.731, "bond_order": 0.77, "charge": -1.02, "hydrogen_bonds_accepted": 1}, {"atoms": "Si4–N6", "group": "NH₂", "length_ang": 1.693, "bond_order": 0.87, "charge": -1.05, "hydrogen_bonds_accepted": 0}, {"atoms": "Si4–N7", "group": "NH₂", "length_ang": 1.723, "bond_order": 0.78, "charge": -1.01, "hydrogen_bonds_accepted": 1}, {"atoms": "Si4–O11", "group": "O(P)", "length_ang": 1.662, "bond_order": 0.66, "charge": -0.99, "hydrogen_bonds_accepted": 0}]}], "another_path": {"mechanism": "associative: the centre takes a new group, and the bond breaks afterwards", "points": ["the reactants' complex", {"point": "saddle 5", "what": "Between the two ends of its descents, Si4–O11 forms.", "unstable_mode_per_cm": "43i", "that_mode_mostly_changes": ["Si4–O11"], "free_energy_at_25_C_kJ_per_mol": {"ωB97M-V": 14.4, "PBE0-D3(BJ)": 7.1, "r²SCAN-D4": 5.4, "LC-ωPBE-D3(BJ)": 10.3, "ωB97M-V in C-PCM": 30.9}, "energy_without_thermal_terms_by_ωB97M-V_kJ_per_mol": -64.7, "centre": "Si4", "centre's_charge": 1.77, "centre's_neighbours": [{"atoms": "Si4–N2", "group": "N(C)(Si), which leaves", "length_ang": 1.703, "bond_order": 0.8, "charge": -1.02, "hydrogen_bonds_accepted": 0}, {"atoms": "Si4–N5", "group": "NH₂", "length_ang": 1.711, "bond_order": 0.82, "charge": -1.02, "hydrogen_bonds_accepted": 1, "angle_from_the_leaving_atom": 113}, {"atoms": "Si4–N6", "group": "NH₃", "length_ang": 1.865, "bond_order": 0.54, "charge": -0.77, "hydrogen_bonds_accepted": 0, "angle_from_the_leaving_atom": 104}, {"atoms": "Si4–N7", "group": "NH₂", "length_ang": 1.704, "bond_order": 0.86, "charge": -1.01, "hydrogen_bonds_accepted": 1, "angle_from_the_leaving_atom": 116}, {"atoms": "Si4–O11", "group": "O(P)", "length_ang": 3.125, "bond_order": 0.04, "charge": -1.11, "hydrogen_bonds_accepted": 1, "angle_from_the_leaving_atom": 88}]}, {"point": "intermediate 4", "what": "an adduct", "molecules": "Si₂CH₁₅PN₄O₄ + 3 H₂O", "free_energy_at_25_C_kJ_per_mol": {"ωB97M-V": -26.2, "PBE0-D3(BJ)": -32.8, "r²SCAN-D4": -35.0, "LC-ωPBE-D3(BJ)": -33.8, "ωB97M-V in C-PCM": -21.6}, "energy_without_thermal_terms_by_ωB97M-V_kJ_per_mol": -117.2, "centre": "Si4", "centre's_charge": 1.7, "centre's_neighbours": [{"atoms": "Si4–N2", "group": "N(C)(Si), which leaves", "length_ang": 1.744, "bond_order": 0.74, "charge": -1.01, "hydrogen_bonds_accepted": 0}, {"atoms": "Si4–N5", "group": "NH₂", "length_ang": 1.751, "bond_order": 0.75, "charge": -1.0, "hydrogen_bonds_accepted": 1, "angle_from_the_leaving_atom": 116}, {"atoms": "Si4–N6", "group": "NH₃", "length_ang": 2.021, "bond_order": 0.41, "charge": -0.76, "hydrogen_bonds_accepted": 0, "angle_from_the_leaving_atom": 92}, {"atoms": "Si4–N7", "group": "NH₂", "length_ang": 1.75, "bond_order": 0.77, "charge": -1.0, "hydrogen_bonds_accepted": 1, "angle_from_the_leaving_atom": 122}, {"atoms": "Si4–O11", "group": "O(P)", "length_ang": 1.819, "bond_order": 0.46, "charge": -0.97, "hydrogen_bonds_accepted": 0, "angle_from_the_leaving_atom": 90}]}, {"point": "saddle 6", "what": "Between the two ends of its descents, H29 moves from O10 to N2.", "unstable_mode_per_cm": "277i", "that_mode_mostly_changes": ["N2–H29", "O10–H29"], "free_energy_at_25_C_kJ_per_mol": {"ωB97M-V": -22.2, "PBE0-D3(BJ)": -31.7, "r²SCAN-D4": -34.1, "LC-ωPBE-D3(BJ)": -34.2, "ωB97M-V in C-PCM": -11.1}, "energy_without_thermal_terms_by_ωB97M-V_kJ_per_mol": -102.3, "centre": "Si4", "centre's_charge": 1.7, "centre's_neighbours": [{"atoms": "Si4–N2", "group": "N(C)(Si), which leaves", "length_ang": 1.809, "bond_order": 0.62, "charge": -0.96, "hydrogen_bonds_accepted": 1}, {"atoms": "Si4–N5", "group": "NH₂", "length_ang": 1.709, "bond_order": 0.84, "charge": -1.02, "hydrogen_bonds_accepted": 0, "angle_from_the_leaving_atom": 114}, {"atoms": "Si4–N6", "group": "NH₂", "length_ang": 1.741, "bond_order": 0.78, "charge": -0.99, "hydrogen_bonds_accepted": 1, "angle_from_the_leaving_atom": 115}, {"atoms": "Si4–N7", "group": "NH₃", "length_ang": 2.035, "bond_order": 0.4, "charge": -0.76, "hydrogen_bonds_accepted": 0, "angle_from_the_leaving_atom": 90}, {"atoms": "Si4–O12", "group": "O(P)", "length_ang": 1.805, "bond_order": 0.5, "charge": -0.99, "hydrogen_bonds_accepted": 0, "angle_from_the_leaving_atom": 94}], "other_changing_bonds": [{"atoms": "N2–H29", "length_ang": 1.45, "bond_order": 0.28}, {"atoms": "O10–H29", "length_ang": 1.101, "bond_order": 0.55}]}, "intermediate 3", "saddle 4", "the products' complex"]}, "other_minima": [{"point": "intermediate 5", "what": "an adduct", "molecules": "Si₂CH₁₅PN₄O₄ + 3 H₂O", "free_energy_at_25_C_kJ_per_mol": {"ωB97M-V": -35.2, "PBE0-D3(BJ)": -47.2, "r²SCAN-D4": -50.1, "LC-ωPBE-D3(BJ)": -48.1, "ωB97M-V in C-PCM": -11.4}, "energy_without_thermal_terms_by_ωB97M-V_kJ_per_mol": -137.6, "centre": "Si4", "centre's_charge": 1.76, "centre's_neighbours": [{"atoms": "Si4–N2", "group": "N(C)(Si), which leaves", "length_ang": 1.716, "bond_order": 0.8, "charge": -1.02, "hydrogen_bonds_accepted": 0}, {"atoms": "Si4–N5", "group": "NH₃", "length_ang": 1.956, "bond_order": 0.47, "charge": -0.76, "hydrogen_bonds_accepted": 0, "angle_from_the_leaving_atom": 95}, {"atoms": "Si4–N6", "group": "NH₃", "length_ang": 1.863, "bond_order": 0.57, "charge": -0.78, "hydrogen_bonds_accepted": 0, "angle_from_the_leaving_atom": 115}, {"atoms": "Si4–N7", "group": "NH₃", "length_ang": 1.941, "bond_order": 0.48, "charge": -0.77, "hydrogen_bonds_accepted": 0, "angle_from_the_leaving_atom": 96}, {"atoms": "Si4–O11", "group": "O(P)", "length_ang": 1.637, "bond_order": 0.75, "charge": -0.99, "hydrogen_bonds_accepted": 0, "angle_from_the_leaving_atom": 123}]}, {"point": "intermediate 6", "what": "an adduct", "molecules": "Si₂CH₁₅PN₄O₄ + 3 H₂O", "free_energy_at_25_C_kJ_per_mol": {"ωB97M-V": -78.6, "PBE0-D3(BJ)": -82.8, "r²SCAN-D4": -83.6, "LC-ωPBE-D3(BJ)": -93.8, "ωB97M-V in C-PCM": -55.2}, "energy_without_thermal_terms_by_ωB97M-V_kJ_per_mol": -177.8, "centre": "Si4", "centre's_charge": 1.7, "centre's_neighbours": [{"atoms": "Si4–N2", "group": "N(C)(Si), which leaves", "length_ang": 1.77, "bond_order": 0.68, "charge": -1.02, "hydrogen_bonds_accepted": 0}, {"atoms": "Si4–N5", "group": "NH₃", "length_ang": 1.971, "bond_order": 0.45, "charge": -0.74, "hydrogen_bonds_accepted": 0, "angle_from_the_leaving_atom": 92}, {"atoms": "Si4–N6", "group": "NH₃", "length_ang": 1.943, "bond_order": 0.49, "charge": -0.75, "hydrogen_bonds_accepted": 0, "angle_from_the_leaving_atom": 99}, {"atoms": "Si4–N7", "group": "NH₃", "length_ang": 1.954, "bond_order": 0.47, "charge": -0.76, "hydrogen_bonds_accepted": 0, "angle_from_the_leaving_atom": 93}, {"atoms": "Si4–O10", "group": "O(P)", "length_ang": 1.825, "bond_order": 0.49, "charge": -1.0, "hydrogen_bonds_accepted": 1, "angle_from_the_leaving_atom": 173}, {"atoms": "Si4–O11", "group": "O(P)", "length_ang": 1.774, "bond_order": 0.53, "charge": -1.01, "hydrogen_bonds_accepted": 0, "angle_from_the_leaving_atom": 94}]}], "ways_into_side_wells": [{"from": "intermediate 4", "to": "intermediate 1", "point": "saddle 7", "what": "Between the two ends of its descents, H28 moves from O8 to O13 and H32 moves from O13 to N5.", "unstable_mode_per_cm": "667i", "that_mode_mostly_changes": ["O8–H28", "O13–H28", "N5–H32"], "free_energy_at_25_C_kJ_per_mol": {"ωB97M-V": -12.2, "PBE0-D3(BJ)": -27.0, "r²SCAN-D4": -32.4, "LC-ωPBE-D3(BJ)": -25.4, "ωB97M-V in C-PCM": -2.3}, "energy_without_thermal_terms_by_ωB97M-V_kJ_per_mol": -94.0, "centre": "Si4", "centre's_charge": 1.71, "centre's_neighbours": [{"atoms": "Si4–N2", "group": "N(C)(Si), which leaves", "length_ang": 1.741, "bond_order": 0.75, "charge": -1.01, "hydrogen_bonds_accepted": 0}, {"atoms": "Si4–N5", "group": "NH₂", "length_ang": 1.783, "bond_order": 0.68, "charge": -0.95, "hydrogen_bonds_accepted": 1, "angle_from_the_leaving_atom": 115}, {"atoms": "Si4–N6", "group": "NH₃", "length_ang": 2.032, "bond_order": 0.41, "charge": -0.76, "hydrogen_bonds_accepted": 0, "angle_from_the_leaving_atom": 92}, {"atoms": "Si4–N7", "group": "NH₂", "length_ang": 1.745, "bond_order": 0.79, "charge": -1.0, "hydrogen_bonds_accepted": 1, "angle_from_the_leaving_atom": 124}, {"atoms": "Si4–O11", "group": "O(P)", "length_ang": 1.788, "bond_order": 0.49, "charge": -0.98, "hydrogen_bonds_accepted": 0, "angle_from_the_leaving_atom": 91}], "other_changing_bonds": [{"atoms": "N5–H32", "length_ang": 1.486, "bond_order": 0.28}, {"atoms": "O8–H28", "length_ang": 1.288, "bond_order": 0.35}, {"atoms": "O13–H28", "length_ang": 1.144, "bond_order": 0.48}, {"atoms": "O13–H32", "length_ang": 1.093, "bond_order": 0.56}]}, {"from": "intermediate 1", "to": "intermediate 5", "point": "saddle 8", "what": "Between the two ends of its descents, H23 moves from O14 to N5 and H34 moves from O10 to O14.", "unstable_mode_per_cm": "1036i", "that_mode_mostly_changes": ["N5–H23", "O14–H23"], "free_energy_at_25_C_kJ_per_mol": {"ωB97M-V": -27.8, "PBE0-D3(BJ)": -46.8, "r²SCAN-D4": -52.4, "LC-ωPBE-D3(BJ)": -45.0, "ωB97M-V in C-PCM": -5.7}, "energy_without_thermal_terms_by_ωB97M-V_kJ_per_mol": -111.1, "centre": "Si4", "centre's_charge": 1.75, "centre's_neighbours": [{"atoms": "Si4–N2", "group": "N(C)(Si), which leaves", "length_ang": 1.726, "bond_order": 0.77, "charge": -1.02, "hydrogen_bonds_accepted": 0}, {"atoms": "Si4–N5", "group": "NH₂", "length_ang": 1.793, "bond_order": 0.68, "charge": -0.9, "hydrogen_bonds_accepted": 1, "angle_from_the_leaving_atom": 120}, {"atoms": "Si4–N6", "group": "NH₃", "length_ang": 1.967, "bond_order": 0.46, "charge": -0.77, "hydrogen_bonds_accepted": 0, "angle_from_the_leaving_atom": 94}, {"atoms": "Si4–N7", "group": "NH₃", "length_ang": 1.961, "bond_order": 0.46, "charge": -0.76, "hydrogen_bonds_accepted": 0, "angle_from_the_leaving_atom": 95}, {"atoms": "Si4–O11", "group": "O(P)", "length_ang": 1.65, "bond_order": 0.71, "charge": -0.99, "hydrogen_bonds_accepted": 0, "angle_from_the_leaving_atom": 119}], "other_changing_bonds": [{"atoms": "N5–H23", "length_ang": 1.338, "bond_order": 0.39}, {"atoms": "O10–H34", "length_ang": 1.351, "bond_order": 0.3}, {"atoms": "O14–H23", "length_ang": 1.185, "bond_order": 0.46}, {"atoms": "O14–H34", "length_ang": 1.102, "bond_order": 0.54}]}, {"from": "intermediate 5", "to": "intermediate 6", "point": "saddle 9", "what": "Between the two ends of its descents, Si4–O10 forms.", "unstable_mode_per_cm": "96i", "that_mode_mostly_changes": ["Si4–O10"], "free_energy_at_25_C_kJ_per_mol": {"ωB97M-V": -31.2, "PBE0-D3(BJ)": -37.9, "r²SCAN-D4": -42.2, "LC-ωPBE-D3(BJ)": -43.7, "ωB97M-V in C-PCM": -3.7}, "energy_without_thermal_terms_by_ωB97M-V_kJ_per_mol": -126.1, "centre": "Si4", "centre's_charge": 1.74, "centre's_neighbours": [{"atoms": "Si4–N2", "group": "N(C)(Si), which leaves", "length_ang": 1.718, "bond_order": 0.78, "charge": -1.02, "hydrogen_bonds_accepted": 0}, {"atoms": "Si4–N5", "group": "NH₃", "length_ang": 1.941, "bond_order": 0.49, "charge": -0.76, "hydrogen_bonds_accepted": 0, "angle_from_the_leaving_atom": 98}, {"atoms": "Si4–N6", "group": "NH₃", "length_ang": 1.905, "bond_order": 0.53, "charge": -0.76, "hydrogen_bonds_accepted": 0, "angle_from_the_leaving_atom": 107}, {"atoms": "Si4–N7", "group": "NH₃", "length_ang": 1.939, "bond_order": 0.49, "charge": -0.76, "hydrogen_bonds_accepted": 0, "angle_from_the_leaving_atom": 98}, {"atoms": "Si4–O10", "group": "O(P)", "length_ang": 2.635, "bond_order": 0.1, "charge": -1.1, "hydrogen_bonds_accepted": 1, "angle_from_the_leaving_atom": 175}, {"atoms": "Si4–O11", "group": "O(P)", "length_ang": 1.671, "bond_order": 0.69, "charge": -1.0, "hydrogen_bonds_accepted": 0, "angle_from_the_leaving_atom": 111}]}], "net_reaction": {"about": "That bond's reaction with the neutral reagent, between separate molecules in the continuum with no explicit water, each at 1 mol/L but for water, which is pure. The form of N[Si](N)(N)OP(=O)(O)O that is used has NH₃(Si) and O(P) in place of the named form's NH₂(Si) and OH(P), since none was found that is clearly lower by ωB97M-V. Against eight measured equilibria, ωB97M-V's net reactions are 28 kJ/mol (109%) too favourable for the four in which HF replaces a borate's OH, and 6 (47%) off on average for the rest.", "smiles": "CN([SiH3])[Si](N)(N)N + O=P(O)(O)O >> CN[SiH3] + N[Si](N)(N)OP(=O)(O)O", "free_energy_at_25_C_kJ_per_mol": {"ωB97M-V": -83.4, "PBE0-D3(BJ)": -86.2, "r²SCAN-D4": -90.1, "LC-ωPBE-D3(BJ)": -87.2, "CCSD(T)": -82.3, "ωB97M-V in C-PCM": -71.9}, "energy_without_thermal_terms_by_ωB97M-V_kJ_per_mol": -92.8}, "other_saddles_or_held_points": {"about": "These are the structures' own B3LYP-D4 energies, with no thermal terms, above the reactants' complex. None is on the paths above.", "list": [{"between": ["the products' complex", "intermediate 2"], "is_a_saddle": true, "energy_kJ_per_mol": 5.4, "changing_bonds_ang": ["N–Si 3.28"]}]}, "starts_in_the_search": 8950, "series": ["Si(NH₂)₃ bound to N, in which what changes is the group that leaves", "Si(NH₂)₃–N(CH₃)SiH₃ with each etchant"], "structures_ang": {"the separate cluster": ["C -0.210 1.441 1.436", "N 0.425 0.470 0.526", "Si 2.109 0.106 0.694", "Si -0.575 -0.414 -0.587", "N -1.795 0.689 -1.086", "N -1.453 -1.783 -0.027", "N 0.568 -1.081 -1.690", "H -1.119 1.023 1.902", "H -0.501 2.368 0.912", "H 0.473 1.723 2.251", "H 2.621 0.899 1.843", "H 2.921 0.471 -0.499", "H 2.379 -1.330 0.976", "H -2.539 0.374 -1.705", "H -1.559 1.660 -1.277", "H -0.954 -2.622 0.259", "H -2.280 -1.647 0.549", "H 1.196 -0.473 -2.211", "H 0.293 -1.875 -2.266"], "the reactants' complex": ["C 2.490 -1.411 2.398", "N 2.634 -0.506 1.229", "Si 4.277 -0.098 0.835", "Si 1.194 -0.002 0.470", "N 0.266 -1.556 0.117", "N 1.474 0.885 -0.931", "N 0.005 0.806 1.424", "O -2.363 1.371 0.148", "P -3.048 0.132 -0.597", "O -1.861 -0.473 -1.508", "O -3.421 -0.955 0.371", "O -4.139 0.705 -1.459", "O -0.821 1.473 -2.990", "O -3.277 2.626 -3.150", "O -1.652 -2.000 2.119", "H 1.458 -1.412 2.780", "H 2.755 -2.449 2.138", "H 3.136 -1.084 3.229", "H 4.905 0.654 1.953", "H 5.072 -1.337 0.628", "H 4.300 0.722 -0.396", "H -0.444 -1.369 -0.618", "H -0.293 -1.898 0.935", "H 2.292 0.736 -1.516", "H 0.691 1.252 -1.476", "H 0.276 1.738 1.744", "H -1.497 1.149 0.614", "H -1.444 0.206 -2.119", "H -0.363 0.289 2.226", "H -3.660 1.964 -2.512", "H 0.865 -2.323 -0.208", "H -0.513 1.226 -3.875", "H -1.656 1.991 -3.131", "H -3.351 3.483 -2.703", "H -1.941 -2.901 2.326", "H -2.346 -1.635 1.505"], "saddle 1": ["C -2.418 1.596 1.792", "N -1.423 1.422 0.707", "Si -0.270 2.712 0.530", "Si -1.442 -0.026 -0.187", "N -1.244 -1.447 0.790", "N -3.308 -0.153 -0.551", "N -0.928 -0.188 -1.809", "O 1.187 -1.308 1.884", "P 2.012 -0.579 0.732", "O 2.551 -1.744 -0.228", "O 1.041 0.277 -0.057", "O 3.211 0.083 1.337", "O 5.546 -1.280 1.657", "O 0.604 -2.624 -1.843", "O 2.031 1.145 -2.439", "H -3.309 2.148 1.449", "H -1.979 2.150 2.637", "H -2.749 0.628 2.199", "H -1.028 3.967 0.800", "H 0.260 2.793 -0.845", "H 0.832 2.672 1.523", "H -1.882 -1.510 1.587", "H -1.294 -2.332 0.281", "H -3.880 -0.247 0.297", "H -3.668 0.669 -1.052", "H -1.635 -0.101 -2.539", "H -0.071 0.278 -2.101", "H 0.229 -1.441 1.558", "H 0.010 -1.837 -1.927", "H 1.847 2.094 -2.489", "H 5.511 -2.017 1.030", "H 4.686 -0.805 1.528", "H 0.912 -2.807 -2.744", "H 1.848 -2.102 -0.847", "H 1.741 0.886 -1.530", "H -3.532 -0.973 -1.130"], "intermediate 1": ["C 0.450 2.694 0.948", "N -0.413 1.989 -0.021", "Si -1.553 2.974 -0.865", "Si -0.439 0.255 -0.021", "N -1.849 -0.685 -0.390", "N 0.096 0.130 -1.914", "N -0.902 0.116 1.892", "O 2.256 -2.303 1.482", "P 2.106 -1.562 0.183", "O 1.453 -2.511 -0.934", "O 1.026 -0.415 0.403", "O 3.336 -0.956 -0.429", "O 2.808 1.325 -1.815", "O -0.968 -3.366 -0.144", "O -0.261 -2.739 2.541", "H 1.326 2.081 1.210", "H -0.079 2.950 1.884", "H 0.832 3.632 0.513", "H -0.860 4.113 -1.523", "H -2.585 3.556 0.037", "H -2.232 2.139 -1.886", "H -2.209 -0.687 -1.342", "H -1.392 -2.477 -0.285", "H -0.575 0.529 -2.576", "H 0.990 0.635 -2.038", "H -0.837 -0.867 2.210", "H -0.248 0.640 2.479", "H 3.058 0.521 -1.290", "H -1.838 0.464 2.120", "H -0.658 -3.131 1.738", "H -2.631 -0.689 0.263", "H 2.724 2.032 -1.157", "H -1.476 -4.001 -0.670", "H 0.603 -2.953 -0.655", "H 0.677 -2.595 2.264", "H 0.263 -0.838 -2.209"], "saddle 2": ["C -0.584 -2.340 0.131", "N -1.055 -0.993 -0.335", "Si -2.381 -1.197 -1.519", "Si 0.197 0.235 -0.811", "N 0.224 0.779 -2.427", "N -0.996 1.739 -0.393", "N 1.555 -1.093 -1.265", "O -0.199 1.303 2.484", "P 1.257 1.192 1.981", "O 1.919 2.556 1.914", "O 2.053 0.131 2.717", "O 1.168 0.669 0.448", "O 0.948 3.916 -0.201", "O -1.966 -0.269 1.901", "O 2.834 -1.959 1.219", "H -1.423 -2.868 0.605", "H 0.209 -2.221 0.880", "H -0.210 -2.962 -0.695", "H -2.911 0.131 -1.885", "H -1.875 -1.914 -2.711", "H -3.423 -2.005 -0.847", "H 0.778 0.350 -3.163", "H -0.309 1.571 -2.775", "H -1.316 1.748 0.580", "H -1.823 1.841 -0.986", "H 1.262 -1.824 -1.919", "H 2.346 -0.615 -1.708", "H -1.981 -1.059 2.464", "H 2.455 -2.749 1.630", "H 1.954 -1.548 -0.421", "H 1.330 3.477 0.610", "H 0.614 4.771 0.109", "H -1.161 0.388 2.256", "H -1.594 -0.588 0.819", "H -0.435 2.608 -0.485", "H 2.537 -1.201 1.797"], "intermediate 2": ["C 1.497 -2.640 0.428", "N 0.946 -1.280 0.708", "Si 0.550 -1.016 2.474", "Si -0.512 -0.588 -0.427", "N -1.446 -1.985 -0.265", "N 0.658 -0.499 -1.875", "N -1.845 0.258 -1.530", "O 0.731 2.791 1.269", "P -0.551 2.366 0.571", "O -0.603 2.769 -0.903", "O -1.824 2.688 1.334", "O -0.469 0.722 0.565", "O -3.829 1.116 0.447", "O 2.647 1.117 0.404", "O 1.692 2.080 -2.098", "H 0.822 -3.412 0.820", "H 2.478 -2.755 0.907", "H 1.611 -2.799 -0.652", "H 1.031 0.306 2.899", "H 1.291 -2.079 3.191", "H -0.897 -1.200 2.677", "H -1.190 -2.806 0.275", "H -2.367 -2.083 -0.680", "H 1.491 -1.092 -1.801", "H 0.203 -0.778 -2.753", "H -2.113 -0.234 -2.387", "H -2.701 0.411 -0.963", "H 1.999 1.764 0.808", "H 0.863 2.460 -1.692", "H -1.522 1.210 -1.773", "H -3.123 1.708 0.831", "H -3.992 0.446 1.128", "H 3.478 1.239 0.885", "H 1.702 -0.584 0.536", "H 1.029 0.481 -2.033", "H 2.264 1.897 -1.324"], "saddle 3": ["C 1.529 -2.648 0.495", "N 0.940 -1.310 0.794", "Si 0.425 -1.110 2.530", "Si -0.430 -0.596 -0.450", "N -1.406 -1.976 -0.282", "N 0.771 -0.416 -1.771", "N -1.779 0.237 -1.581", "O 0.805 2.699 1.357", "P -0.488 2.325 0.658", "O -0.514 2.811 -0.813", "O -1.761 2.698 1.387", "O -0.484 0.703 0.581", "O -3.775 1.156 0.404", "O 2.771 0.930 0.812", "O 1.284 2.010 -2.238", "H 0.837 -3.448 0.788", "H 2.470 -2.780 1.045", "H 1.732 -2.743 -0.580", "H 0.875 0.200 3.026", "H 1.114 -2.192 3.270", "H -1.033 -1.287 2.643", "H -1.170 -2.799 0.262", "H -2.307 -2.080 -0.740", "H 1.662 -0.896 -1.632", "H 0.412 -0.748 -2.671", "H -2.049 -0.297 -2.412", "H -2.631 0.412 -1.018", "H 3.145 1.158 -0.052", "H 0.504 2.463 -1.579", "H -1.471 1.168 -1.887", "H -3.073 1.730 0.816", "H -3.946 0.465 1.061", "H 2.079 1.626 0.988", "H 1.700 -0.601 0.694", "H 1.108 0.879 -2.024", "H 2.154 2.257 -1.884"], "intermediate 3": ["C 1.485 -2.670 0.396", "N 0.942 -1.308 0.683", "Si 0.521 -1.078 2.440", "Si -0.487 -0.626 -0.547", "N -1.512 -1.944 -0.204", "N 0.646 -0.527 -1.867", "N -1.868 0.189 -1.655", "O 0.664 2.692 1.409", "P -0.544 2.287 0.609", "O -0.406 2.806 -0.899", "O -1.893 2.720 1.105", "O -0.528 0.698 0.488", "O -3.916 1.140 0.230", "O 2.753 1.135 0.642", "O 1.910 1.981 -1.892", "H 0.793 -3.440 0.763", "H 2.455 -2.807 0.893", "H 1.616 -2.810 -0.684", "H 0.927 0.264 2.880", "H 1.303 -2.104 3.168", "H -0.918 -1.325 2.635", "H -1.266 -2.748 0.363", "H -2.430 -2.054 -0.622", "H 1.484 -1.105 -1.842", "H 0.257 -0.584 -2.808", "H -2.175 -0.397 -2.437", "H -2.705 0.418 -1.086", "H 3.539 1.264 1.193", "H 0.498 2.613 -1.299", "H -1.548 1.079 -2.052", "H -3.212 1.729 0.608", "H -4.076 0.472 0.913", "H 2.053 1.727 1.026", "H 1.704 -0.624 0.522", "H 1.487 1.085 -1.992", "H 2.444 1.854 -1.078"], "saddle 4": ["C 1.880 -2.779 0.524", "N 1.361 -1.491 0.996", "Si 0.755 -1.402 2.621", "Si -0.875 -0.506 -0.719", "N -1.655 -1.888 -0.149", "N 0.407 -0.687 -1.832", "N -2.172 0.262 -1.784", "O 0.662 2.534 1.434", "P -0.550 2.279 0.589", "O -0.351 2.843 -0.892", "O -1.876 2.774 1.085", "O -0.659 0.685 0.378", "O -3.960 1.393 0.057", "O 2.881 1.269 0.559", "O 1.837 1.804 -1.947", "H 1.116 -3.563 0.658", "H 2.793 -3.107 1.054", "H 2.118 -2.737 -0.551", "H 0.518 0.011 2.983", "H 1.702 -1.992 3.614", "H -0.504 -2.181 2.721", "H -2.511 -1.798 0.399", "H -1.102 -2.675 0.183", "H 1.216 -1.232 -1.540", "H 0.142 -0.972 -2.777", "H -2.577 -0.396 -2.461", "H -2.958 0.640 -1.194", "H 2.114 1.754 0.964", "H 0.516 2.554 -1.321", "H -1.814 1.063 -2.320", "H -3.262 1.968 0.471", "H -4.617 2.006 -0.305", "H 3.676 1.684 0.922", "H 1.990 -0.716 0.764", "H 1.384 0.932 -2.055", "H 2.375 1.669 -1.131"], "the products' complex": ["C 0.954 3.428 -0.729", "N -0.014 2.561 -1.459", "Si -0.924 3.325 -2.832", "Si -0.546 0.083 1.211", "N -1.685 0.958 0.246", "N -0.053 1.144 2.434", "N -0.994 -1.396 1.973", "O 1.088 0.214 -2.271", "P 0.909 -0.934 -1.316", "O -0.477 -1.637 -1.693", "O 0.661 -0.351 0.154", "O 2.022 -1.937 -1.222", "O 1.636 -3.910 0.625", "O -0.942 -3.753 -0.165", "O 1.286 -2.628 3.080", "H 0.421 4.273 -0.272", "H 1.712 3.804 -1.429", "H 1.443 2.837 0.055", "H -1.673 4.462 -2.263", "H -1.811 2.268 -3.355", "H 0.087 3.759 -3.815", "H -2.432 1.433 0.753", "H -2.101 0.450 -0.537", "H -0.700 2.140 -0.770", "H 0.491 0.816 3.228", "H -1.195 -2.187 1.357", "H -1.725 -1.336 2.683", "H 0.487 1.695 -1.819", "H -0.018 -3.945 0.156", "H 0.483 -2.128 2.765", "H 1.604 -3.469 1.505", "H 1.861 -3.189 -0.016", "H -1.244 -4.561 -0.608", "H -0.677 -2.470 -1.166", "H 1.947 -1.945 3.270", "H 0.121 2.127 2.242"], "saddle 5": ["C -2.416 1.452 1.713", "N -1.595 1.478 0.478", "Si -0.942 3.039 0.074", "Si -1.297 0.006 -0.324", "N -0.970 -1.286 0.750", "N -2.953 -0.450 -1.054", "N -0.305 0.087 -1.707", "O 2.707 -0.749 2.241", "P 2.628 -0.672 0.646", "O 1.912 -2.080 0.312", "O 1.746 0.465 0.216", "O 4.037 -0.690 0.110", "O 0.225 -0.456 3.189", "O 1.354 -2.211 -2.286", "O 3.868 -1.056 -2.606", "H -3.262 2.154 1.637", "H -1.818 1.723 2.600", "H -2.834 0.451 1.893", "H -2.049 4.026 -0.033", "H -0.213 2.964 -1.209", "H -0.028 3.513 1.146", "H -1.728 -1.921 0.998", "H -0.115 -1.818 0.569", "H -3.682 -0.558 -0.335", "H -3.298 0.273 -1.700", "H -0.684 0.541 -2.539", "H 0.627 0.451 -1.486", "H 1.807 -0.614 2.665", "H 0.684 -1.490 -2.229", "H 3.900 -0.183 -3.026", "H 0.005 0.470 3.371", "H -0.285 -0.682 2.366", "H 2.192 -1.764 -2.557", "H 1.716 -2.201 -0.666", "H 3.995 -0.879 -1.638", "H -2.931 -1.334 -1.580"], "intermediate 4": ["C -2.537 1.646 1.175", "N -1.249 1.422 0.498", "Si -0.072 2.689 0.588", "Si -0.838 -0.105 -0.236", "N -0.871 -1.507 0.814", "N -2.766 -0.479 -0.715", "N -0.456 -0.251 -1.938", "O 2.344 -0.233 2.135", "P 2.253 -0.389 0.571", "O 2.173 -1.958 0.347", "O 0.923 0.212 0.090", "O 3.445 0.226 -0.080", "O 0.005 -0.526 3.257", "O 1.501 -2.320 -2.152", "O 3.611 -0.591 -2.722", "H -3.359 1.875 0.474", "H -2.468 2.493 1.874", "H -2.834 0.771 1.777", "H -0.827 3.953 0.821", "H 0.690 2.861 -0.673", "H 0.901 2.576 1.709", "H -1.690 -2.111 0.810", "H -0.040 -2.099 0.800", "H -3.379 -0.662 0.085", "H -3.192 0.295 -1.233", "H -1.203 -0.225 -2.629", "H 0.307 0.343 -2.261", "H 1.458 -0.332 2.626", "H 0.716 -1.709 -2.149", "H 3.378 0.156 -3.293", "H -0.394 0.338 3.443", "H -0.468 -0.864 2.440", "H 2.228 -1.763 -2.520", "H 1.941 -2.203 -0.614", "H 3.604 -0.224 -1.805", "H -2.833 -1.306 -1.317"], "saddle 6": ["C 1.558 1.096 1.240", "N 0.346 0.295 0.913", "Si -0.126 -0.832 2.197", "Si -1.036 1.124 0.091", "N -2.579 0.666 0.666", "N -0.590 2.351 -1.061", "N -1.026 2.573 1.519", "O -0.819 -2.303 -2.461", "P -0.175 -1.054 -1.973", "O 1.011 -1.285 -0.963", "O 0.435 -0.285 -3.215", "O -1.148 -0.110 -1.222", "O -1.082 -4.371 -0.607", "O 1.573 -3.754 0.216", "O 1.805 1.807 -2.395", "H 1.754 1.826 0.444", "H 2.433 0.433 1.314", "H 1.464 1.640 2.194", "H -1.013 -1.870 1.636", "H 1.126 -1.447 2.698", "H -0.792 -0.126 3.320", "H -3.099 1.140 1.397", "H -3.119 -0.060 0.208", "H -0.975 2.219 -1.995", "H -0.664 3.335 -0.810", "H -1.096 2.202 2.472", "H -1.825 3.205 1.399", "H 2.232 -4.237 -0.304", "H 0.822 -0.622 -0.104", "H -0.192 3.167 1.505", "H -1.081 -3.653 -1.279", "H -0.179 -4.307 -0.230", "H 1.457 -2.898 -0.253", "H 1.015 0.503 -2.959", "H 1.065 2.099 -1.795", "H 2.520 1.532 -1.801"], "intermediate 5": ["C -1.629 2.543 -0.778", "N -0.866 1.830 0.273", "Si -0.139 2.891 1.442", "Si -0.435 0.185 0.046", "N -0.848 -0.361 1.878", "N -1.826 -0.939 -0.477", "N -0.002 0.365 -1.838", "O 2.541 -2.344 0.809", "P 2.253 -1.342 -0.298", "O 1.623 -1.973 -1.541", "O 1.075 -0.380 0.332", "O 3.403 -0.399 -0.610", "O 0.195 -3.114 1.841", "O -0.573 -3.365 -0.837", "O 2.480 1.912 -1.654", "H -0.975 2.983 -1.551", "H -2.216 3.359 -0.327", "H -2.349 1.875 -1.273", "H -1.186 3.662 2.162", "H 0.766 3.865 0.778", "H 0.641 2.077 2.403", "H -1.808 -0.177 2.186", "H -0.649 -1.371 2.004", "H -2.572 -1.050 0.220", "H -2.293 -0.650 -1.345", "H -0.746 0.620 -2.492", "H 0.752 1.072 -1.920", "H 1.118 -2.875 1.533", "H 0.425 -0.523 -2.155", "H 2.451 2.562 -0.936", "H -0.234 0.113 2.547", "H 0.306 -3.773 2.541", "H -0.389 -3.505 0.118", "H 0.271 -2.951 -1.172", "H 2.875 1.092 -1.245", "H -1.441 -1.915 -0.661"], "intermediate 6": ["C -2.262 2.144 -0.098", "N -0.901 1.739 0.273", "Si 0.073 2.822 1.203", "Si -0.241 0.182 -0.249", "N -0.988 -0.743 1.323", "N -1.787 -0.487 -1.218", "N 0.370 0.912 -1.955", "O 2.208 -1.882 1.313", "P 1.978 -0.979 0.134", "O 0.636 -1.361 -0.672", "O 1.319 0.428 0.560", "O 3.158 -0.777 -0.776", "O 0.438 -3.640 2.322", "O -0.536 -3.862 -0.312", "O 3.235 1.726 -1.806", "H -3.028 1.454 0.302", "H -2.399 2.201 -1.194", "H -2.499 3.141 0.300", "H -0.755 4.034 1.448", "H 1.315 3.275 0.520", "H 0.476 2.296 2.536", "H -1.913 -0.385 1.579", "H -1.068 -1.760 1.228", "H -2.634 -0.596 -0.651", "H -2.068 0.087 -2.020", "H -0.250 1.651 -2.298", "H 1.309 1.339 -1.866", "H 1.105 -2.986 1.981", "H 0.452 0.215 -2.702", "H 3.344 2.331 -1.058", "H -0.386 -0.575 2.134", "H 0.962 -4.383 2.657", "H -0.278 -3.946 0.631", "H -0.110 -3.016 -0.567", "H 3.298 0.818 -1.409", "H -1.573 -1.418 -1.592"], "saddle 7": ["C -2.518 1.705 1.132", "N -1.216 1.431 0.501", "Si -0.013 2.680 0.576", "Si -0.810 -0.096 -0.228", "N -0.825 -1.482 0.894", "N -2.759 -0.500 -0.642", "N -0.495 -0.318 -1.930", "O 2.254 -0.253 2.148", "P 2.251 -0.382 0.621", "O 2.184 -1.958 0.343", "O 0.931 0.207 0.041", "O 3.438 0.239 -0.056", "O 0.063 -0.599 3.133", "O 1.555 -2.320 -2.201", "O 3.565 -0.462 -2.694", "H -3.316 1.921 0.399", "H -2.450 2.578 1.797", "H -2.848 0.861 1.760", "H -0.749 3.950 0.832", "H 0.728 2.858 -0.696", "H 0.975 2.545 1.679", "H -1.680 -2.033 0.961", "H -0.057 -2.140 0.734", "H -3.358 -0.641 0.176", "H -3.197 0.244 -1.194", "H -1.259 -0.311 -2.602", "H 0.275 0.238 -2.299", "H 1.116 -0.401 2.733", "H 0.738 -1.761 -2.172", "H 3.298 0.301 -3.228", "H -0.342 0.255 3.359", "H -0.434 -0.970 2.233", "H 2.248 -1.702 -2.537", "H 1.988 -2.184 -0.621", "H 3.553 -0.140 -1.756", "H -2.834 -1.358 -1.198"], "saddle 8": ["C -1.292 2.611 -1.070", "N -0.574 1.971 0.055", "Si 0.394 3.062 0.991", "Si -0.430 0.251 0.096", "N -1.848 -0.781 -0.274", "N 0.074 0.106 -1.799", "N -0.895 0.100 1.995", "O 2.156 -2.412 1.489", "P 2.020 -1.657 0.180", "O 1.287 -2.484 -0.903", "O 1.026 -0.411 0.503", "O 3.299 -1.045 -0.353", "O 2.821 1.182 -1.810", "O -1.018 -3.155 -0.431", "O -0.349 -2.754 2.495", "H -2.110 1.973 -1.434", "H -0.629 2.841 -1.923", "H -1.751 3.555 -0.737", "H -0.449 4.158 1.534", "H 1.463 3.689 0.166", "H 1.026 2.313 2.103", "H -2.283 -0.594 -1.182", "H -1.472 -2.062 -0.366", "H -0.611 0.421 -2.491", "H 0.946 0.643 -1.948", "H -0.842 -0.894 2.292", "H -0.225 0.597 2.588", "H 3.048 0.388 -1.253", "H -1.824 0.460 2.236", "H -0.802 -3.156 1.736", "H -2.603 -0.764 0.417", "H 2.921 1.941 -1.216", "H -1.411 -3.621 -1.187", "H 0.038 -2.940 -0.660", "H 0.591 -2.661 2.180", "H 0.309 -0.870 -2.020"], "saddle 9": ["C -2.418 2.026 0.600", "N -0.985 1.894 0.257", "Si -0.007 3.248 0.735", "Si -0.338 0.387 -0.252", "N -1.178 -0.738 1.088", "N -1.606 -0.373 -1.454", "N 0.536 1.003 -1.870", "O 2.191 -2.098 1.201", "P 1.932 -1.266 -0.039", "O 0.864 -1.840 -0.988", "O 1.150 0.101 0.454", "O 3.199 -0.811 -0.740", "O 0.680 -3.960 2.332", "O -0.941 -3.513 0.107", "O 3.332 1.747 -1.459", "H -2.623 1.771 1.655", "H -3.049 1.384 -0.033", "H -2.758 3.060 0.432", "H -0.602 4.496 0.192", "H 1.363 3.069 0.210", "H 0.052 3.391 2.215", "H -2.167 -0.529 1.265", "H -1.137 -1.751 0.859", "H -2.490 -0.679 -1.031", "H -1.867 0.257 -2.223", "H -0.031 1.670 -2.405", "H 1.446 1.462 -1.673", "H 1.270 -3.267 1.915", "H 0.767 0.231 -2.505", "H 3.430 2.277 -0.655", "H -0.692 -0.615 1.981", "H 1.212 -4.769 2.350", "H -0.461 -3.844 0.898", "H -0.240 -3.012 -0.387", "H 3.353 0.797 -1.150", "H -1.187 -1.210 -1.882"]}, "run_times": ["search by a learned potential (OrbMol-v2) plus a model of solvation (36 atoms): 1,226 s on 32 vCPUs (AMD EPYC).", "convergence of saddles, with the descents to their ends, by B3LYP-D4 in C-PCM water, in PySCF, 10 runs (36 atoms): 445 to 2,086 s each on 16 vCPUs (AMD EPYC, Intel Xeon).", "relaxation of the lowest candidates by B3LYP-D4 in C-PCM water, in PySCF, 9 runs (36 atoms): 118 to 1,580 s each on 16 vCPUs (AMD EPYC, Intel Xeon).", "vibrations by B3LYP-D4 in C-PCM water, in PySCF, 17 runs (36 atoms): 1,134 to 2,641 s each on 32 vCPUs (AMD EPYC, Intel Xeon).", "def2-TZVPD single points in PySCF, in four functionals in SMD water, and in ωB97M-V also in C-PCM and a vacuum, 18 runs (36 atoms): 958 to 1,710 s each on 8 vCPUs (AMD EPYC, Intel Xeon).", "search by a learned potential (OrbMol-v2) plus a model of solvation, 6 runs (17 to 19 atoms): 94 to 428 s each on 16 vCPUs (AMD EPYC, Intel Xeon).", "relaxation of the lowest candidates by B3LYP-D4 in C-PCM water, in PySCF, 5 runs (8 to 19 atoms): 29 to 374 s each on 4 vCPUs (AMD EPYC, Intel Xeon).", "vibrations by B3LYP-D4 in C-PCM water, in PySCF, 4 runs (17 to 19 atoms): 212 to 262 s each on 16 vCPUs (AMD EPYC).", "def2-TZVPD single points in PySCF, in four functionals in SMD water, and in ωB97M-V also in C-PCM and a vacuum, 6 runs (8 to 19 atoms): 55 to 296 s each on 4 vCPUs (AMD EPYC, Intel Xeon).", "search by a learned potential (OrbMol-v2) plus a model of solvation, 2 runs (8 to 10 atoms): 29 to 161 s each on 4 vCPUs (AMD EPYC).", "vibrations by B3LYP-D4 in C-PCM water, in PySCF, 2 runs (8 to 10 atoms): 79 to 92 s each on 4 vCPUs (AMD EPYC).", "relaxation of the lowest candidates by B3LYP-D4 in C-PCM water, in PySCF (17 atoms): 192 s on 8 vCPUs (Intel Xeon)."]}